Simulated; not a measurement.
{"property": "capture of carriers at a defect's level", "host": "4H-SiC", "formula": "SiC", "space_group": "P6_3mc", "defect": "Al on a site of Si next to B on a site of Si", "symbol": "Al_Si–B_Si", "level": "(0/-1)", "lies_on": "the hexagonal site of Si and the quasi-cubic site of Si", "series": ["Capture at the levels of Al_Si–B_Si in 4H-SiC", "Capture at the (0/-1) level of Al_Si in 4H-SiC, alone and with a neighbouring defect", "Capture at the (0/-1) level of B_Si in 4H-SiC, alone and with a neighbouring defect"], "method": "Every value is calculated by DFT, and not measured, in our plane-wave PAW DFT code. Each is under its method's name: the screened hybrid HSE06; DD-r²SCAN, which is r²SCAN with a share of 1/ε∞ = 0.151 of unscreened exact exchange; the middle-range hybrid HISS; or plain r²SCAN, whose gap is too narrow. The cell has 160 sites, on r²SCAN's lattice, with a shifted 2×2×2 k-mesh and smooth cutoffs centred on 390 eV (HSE06, DD-r²SCAN, HISS and r²SCAN). Each charge's start came from a search of many sites, shapes and spins in r²SCAN and HSE06, on an earlier build. HSE06 relaxed those starts. To find two states that a downhill path joins, one charge's structure is then given the other charge and relaxed. Each method relaxed both states at those spins, and followed each along the line through the minima, with closed shells kept unpolarised. Lower electronic states were searched for at both minima's structures, and not at the other points. The points take a looser SCF tolerance than the default, which moved a test's energy by under 0.2 meV. Where the carrier leaves its orbital on the defect, the difference of the two curves is extended as a straight line. Levels have Kumagai and Oba's correction (Phys. Rev. B 89, 195205), and count from that method's own band edges. The ions beyond the cell are added, as a second vibration that a point charge displaces, to the relaxation energies, Huang–Rhys factors, light, barriers and cross-sections. Cross-sections follow Alkauskas, Yan and Van de Walle (Phys. Rev. B 90, 075202), on each method's anharmonic curves. All take HSE06's electron–phonon coupling with the bands within 26 meV of the edge, uncorrected for the cell's charge, and a point charge's Sommerfeld factor at HSE06's harmonic mean mass. That analysis is by our own code. There is no spin–orbit coupling, dispersion term, vibrational entropy or narrowing of the gap by vibrations.", "lab_check": {"result": "This kind missed most of the marks that were set before it was compared with measurements. Only its levels passed. The figures are HSE06's, mostly for Si, Ge and GaN, and no gate oxide or silicon nitride was checked.", "levels": "Passed in HSE06 and DD-r²SCAN, and missed in the other two. 55 of 57 were found, and missed by 0.13 eV on average (10% of the gap), and by up to 0.67. DD-r²SCAN's missed by 0.13, HISS's by 0.18 and r²SCAN's by 0.28. Differences within a host missed by 0.14 eV, which is 90% of their mean size, though those over 0.2 eV had the right sign in 93% of pairs. The only three in oxides (Ga₂O₃ and ZnO) were all about 0.4 eV too shallow (34 to 71% of their depth). HSE06's gaps of GaN and AlN are 8% too narrow, and the other hybrids' 5 to 16% too wide. Oxides' gaps may be further off.", "relaxation_energies": "Missed. 20 were too large by 0.17 eV on average (53% of the measured mean), as an offset and not a factor, and the other hybrids' were larger still. In GaN about 0.07 eV of that comes from how the measured ones are defined. Changes within a host were good to 28%, and those over 0.1 eV had the right sign in 96% of pairs. Ten phonon energies were 37% too low, largely as they leave out the ions beyond the cell.", "light": "Missed. All 16 energies were too low, by 0.45 eV on average (17%; DD-r²SCAN's missed by 12% and HISS's by 11%) and by up to 1.3 in ZnO, though changes over 0.2 eV within a host all had the right sign. Ten widths in GaN were within 11% on average, but their order was unreliable.", "cross_sections": "Missed badly. 30 of 44 got a value. The 16 that release under three times their relaxation energy were off by a median factor of 10, and by up to 10⁵. The other 14 were off by a median factor of about 6,000, and by up to 10¹⁰ or more, nearly all too low, as were all 7 at attractive centres.", "barriers": "Missed. The cross-sections' own had a value for only 11, which missed by 0.02 eV on average, or as much as their size. Of the 16 classical barriers on the curves, 8 were under 0.1 eV, and the rest were 0.12 to 2.3 eV. So a high barrier or a small cross-section here doesn't show that the real capture is slow."}, "known_error": "A random sample, of 69 levels of 25 defects, was repeated in HSE06 in a cell about twice as large, at one k-point. In gaps over 2 eV the levels moved by 0.3% of the gap on average, the relaxation energies by 1.5% of their mean and the barriers by 5% of theirs. In narrower gaps those were 1.3%, 7% and 27%, the last mostly in a few cases. Cross-sections typically moved under twofold, but at worst by over 10⁵ (in Ge). By the later, fuller set of those repeats, about one in nine distances between the minima, and one in seven Huang–Rhys factors, moved by 10% or more. Searching 26 crossings in all coordinates changed their barriers by about 20% of their mean, and lowered 5 by over 0.1 eV. In a small cell, VASP's HSE06 repeated 172 sums of the two relaxation energies to 0.3% of their mean in the wider gaps, and to 0.5% in the narrower. In one more it ended in another electronic state, and was 55% higher. A barrier that rests on an extended curve is rough. Searching 61 defects again, with three times the random moves, found a lower state at 7 of their 183 stable charges (4%).", "definitions": "Q is the mass-weighted distance along the straight line from the higher charge's minimum (x = 0) to the lower's (x = 1). A charge's relaxation energy is its energy at the other's structure above its own minimum. Its phonon energy is from the cell's curvature along Q about that minimum, and its Huang–Rhys factor counts the phonons in its relaxation. A barrier on the curves is the least classical energy at which the two states meet, with the carrier at its band's edge. Tunnelling or a crossing off the line can make a real activation energy far lower, and a repulsive centre's field adds to it. Marcus's is (released − λ)²/4λ, for the mean relaxation energy λ, where the two are within twofold. A capture is inverted if it releases more than the final charge's relaxation energy. Light's energies are vertical ones, between the level and that band's edge. They're given where they lie in the gap and both charges keep the carrier on the defect, and don't show that it glows. A width is at half height, for a Gaussian. It takes one vibration along the line for all those in the cell, and so is narrower than they would give wherever soft and stiff ones both take part. A cross-section is for direct capture by many phonons alone, into one final structure, and is the coefficient over √(3kT/m), with the density-of-states mass. It leaves out capture through excited or hydrogen-like states, other vibrations, Auger capture and light, so a real one can be far larger. The carrier is taken to be in its band, though many oxides trap holes by themselves. A host's atom between the sites, with an empty site beside it, has sometimes just swung aside by about 1 Å, with its bonds whole. A small v is a vacancy.", "band_gap_eV": {"HSE06": 3.14, "DD-r²SCAN": 3.5, "HISS": 3.68, "r²SCAN": 2.61}, "level_above_valence_band_eV": {"HSE06": 0.39, "DD-r²SCAN": 0.43, "HISS": 0.45, "r²SCAN": 0.19}, "distance_between_the_minima_u½Å": {"HSE06": 0.6, "DD-r²SCAN": 0.56, "HISS": 0.73, "r²SCAN": 0.41}, "longest_move_of_an_atom_Å": {"HSE06": 0.09, "DD-r²SCAN": 0.08, "HISS": 0.12, "r²SCAN": 0.03}, "part_of_each_relaxation_energy_from_ions_beyond_the_cell_eV": 0.09, "states": [{"charge": 0, "net_spin_μB": 0, "structure_in_HSE06": "One Al lies on a 4-fold site of Si, with 4 C at 1.97 to 2.05 Å. One B lies 0.45 Å from a 4-fold site of Si, with 3 C at 1.59 to 1.65 Å. Those two atoms are 3.19 Å apart.", "relaxation_energy_eV": {"HSE06": 0.21, "DD-r²SCAN": 0.21, "HISS": 0.3, "r²SCAN": 0.15}, "phonon_energy_meV": {"HSE06": 55, "DD-r²SCAN": 58, "HISS": 60, "r²SCAN": 53}, "Huang_Rhys_factor": {"HSE06": 3.0, "DD-r²SCAN": 2.8, "HISS": 4.3, "r²SCAN": 1.8}}, {"charge": -1, "net_spin_μB": 1, "structure_in_HSE06": "One Al lies on a 4-fold site of Si, with 4 C at 1.97 to 2.02 Å. One B lies 0.43 Å from a 4-fold site of Si, with 3 C at 1.60 to 1.66 Å. Those two atoms are 3.15 Å apart.", "relaxation_energy_eV": {"HSE06": 0.25, "DD-r²SCAN": 0.24, "HISS": 0.36, "r²SCAN": 0.15}, "phonon_energy_meV": {"HSE06": 61, "DD-r²SCAN": 64, "HISS": 65, "r²SCAN": 57}, "Huang_Rhys_factor": {"HSE06": 3.4, "DD-r²SCAN": 3.1, "HISS": 4.9, "r²SCAN": 1.9}}], "electron_capture": {"reaction": "Al_Si–B_Si(0) + e⁻ → Al_Si–B_Si(-1)", "centre": "neutral", "energy_released_eV": {"HSE06": 2.75, "DD-r²SCAN": 3.08, "HISS": 3.23, "r²SCAN": 2.41}, "barrier_on_the_curves_eV": {"HSE06": "over 2.5", "DD-r²SCAN": "over 2.5", "HISS": "over 2.5", "r²SCAN": "over 2.5"}, "Marcus's_barrier_eV": {"HSE06": "over 2.5", "DD-r²SCAN": "over 2.5", "HISS": "over 2.5", "r²SCAN": "over 2.5"}, "emitted_light_eV": {"HSE06": 2.5, "DD-r²SCAN": 2.83, "HISS": 2.87, "r²SCAN": 2.26}, "its_width_at_0_K_eV": {"HSE06": 0.35, "DD-r²SCAN": 0.35, "HISS": 0.41, "r²SCAN": 0.28}, "absorbed_light_that_frees_the_carrier_eV": {"HSE06": 2.96, "DD-r²SCAN": 3.28, "HISS": 3.53, "r²SCAN": 2.56}, "doubts_on_the_cross_section": "In HSE06 the capture releases over three times its relaxation energy, where one vibration gives far too little, and other routes usually take over.", "direct_multiphonon_cross_section_at_300_K_cm²": {"HSE06": "under 1e-24", "DD-r²SCAN": "under 1e-24", "HISS": "under 1e-24", "r²SCAN": "under 1e-24"}, "in_HSE06": {"coupling_eV_per_u½Å": 0.039, "coupling_taken_at": "Al_Si–B_Si(-1)", "Sommerfeld_factor_at_300_K": 1.0}}, "hole_capture": {"reaction": "Al_Si–B_Si(-1) + h⁺ → Al_Si–B_Si(0)", "centre": "attractive", "energy_released_eV": {"HSE06": 0.39, "DD-r²SCAN": 0.43, "HISS": 0.45, "r²SCAN": 0.19}, "barrier_on_the_curves_eV": {"HSE06": 0.05, "DD-r²SCAN": 0.08, "HISS": 0.02, "r²SCAN": 0.0}, "Marcus's_barrier_eV": {"HSE06": 0.03, "DD-r²SCAN": 0.05, "HISS": 0.01, "r²SCAN": 0.0}, "emitted_light_eV": {"HSE06": 0.18, "DD-r²SCAN": 0.22, "HISS": 0.15}, "absorbed_light_that_frees_the_carrier_eV": {"HSE06": 0.64, "DD-r²SCAN": 0.67, "HISS": 0.81, "r²SCAN": 0.35}, "doubts_on_the_cross_section": "A value over 2.6e-14 cm² passes what s-wave scattering allows at 300 K, so it only shows that the capture is very fast.", "direct_multiphonon_cross_section_at_300_K_cm²": {"HSE06": 2.1e-13, "DD-r²SCAN": 1.3e-13, "HISS": 3.5e-13, "r²SCAN": 2.2e-13}, "its_range_among_the_hybrids_in_decades": 0.4, "in_HSE06": {"coupling_eV_per_u½Å": 0.12, "coupling_taken_at": "Al_Si–B_Si(0)", "Sommerfeld_factor_at_300_K": 13.0, "coefficient_at_300_K_cm³_per_s": 1.9e-06, "cross_section_cm²": {"150 K": 3.9e-13, "450 K": 1.6e-13}, "its_activation_energy_near_300_K_eV": -0.02}}, "agreement_between_methods": {"the_level_lies": {"in the gap's lower half": "HSE06, DD-r²SCAN, HISS and r²SCAN"}, "the_lower_barrier_on_the_curves_is": {"the hole's": "HSE06, DD-r²SCAN, HISS and r²SCAN"}, "the_electron's_capture_is": {"inverted": "HSE06, DD-r²SCAN, HISS and r²SCAN"}, "the_hole's_capture_is": {"inverted": "HSE06, DD-r²SCAN, HISS and r²SCAN"}, "range_of_λ_among_the_hybrids_as_percent_of_its_mean": 40}, "atoms_in_HSE06": {"orbital_that_takes_the_carrier": "By Löwdin's projections at x = 0.5 and one k-point, which can make like atoms differ, it has 48% on C7 (mostly p), 7% on C1 (mostly p), 5% on C8 (mostly p) and 5% on C9 (mostly p), and 8% on the half of the atoms that is furthest from the defect.", "bonds_and_near_distances_that_change_most_Å_from_0_to_-1": ["C1–Al1 2.051 → 2.024", "Si3–C7 1.881 → 1.856", "Si4–C8 1.902 → 1.883", "Si2–C7 1.881 → 1.862", "C9–Si5 1.901 → 1.883", "Si1–C7 1.880 → 1.862"], "columns": "atom | place at x = 0, in Å from the defect's middle | move to x = 1, in Å | moments at x = 0 and 1, in μB | Bader charges likewise", "nearest_atoms": ["Al1 | 0.00 1.09 1.17 | 0.00 -0.01 -0.02 | 0.00 0.01 | 2.37 2.37", "B1 | 0.00 -1.09 -1.17 | 0.00 0.03 0.00 | 0.00 0.03 | 1.85 1.85", "C1 | 0.00 -0.81 0.40 | 0.00 0.00 0.02 | 0.00 0.05 | -2.70 -2.77", "C2 | -1.42 -1.51 -1.88 | 0.00 -0.01 0.01 | 0.00 0.02 | -2.71 -2.73", "C3 | 1.42 -1.50 -1.88 | 0.00 -0.01 0.01 | 0.00 0.02 | -2.71 -2.73", "C4 | -1.62 2.05 0.58 | 0.00 0.00 -0.01 | 0.00 0.00 | -2.90 -2.91", "C5 | 1.62 2.05 0.58 | 0.00 0.00 -0.01 | 0.00 0.00 | -2.90 -2.91", "C6 | 0.00 1.11 3.16 | 0.00 0.00 0.00 | 0.00 0.00 | -2.89 -2.90", "C7 | 0.00 1.40 -2.00 | 0.00 -0.09 0.03 | 0.00 0.49 | -2.00 -2.26", "Si1 | 1.61 2.03 -1.25 | -0.04 0.00 -0.02 | 0.00 0.04 | 2.86 2.87", "Si2 | -1.61 2.03 -1.26 | 0.04 0.00 -0.02 | 0.00 0.04 | 2.86 2.87", "Si3 | 0.00 1.12 -3.86 | 0.00 0.01 0.04 | 0.00 0.04 | 2.86 2.87", "C8 | 1.54 3.81 -1.94 | 0.01 0.00 0.01 | 0.00 0.04 | -2.78 -2.84", "C9 | -1.54 3.81 -1.94 | -0.01 0.00 0.00 | 0.00 0.04 | -2.78 -2.84", "Si4 | 3.10 4.68 -1.28 | -0.01 0.00 -0.01 | 0.00 0.01 | 2.84 2.85", "Si5 | -3.09 4.68 -1.28 | 0.01 0.00 -0.01 | 0.00 0.01 | 2.84 2.85"]}, "curves_in_HSE06": {"columns": "x | Q in u½Å | the cell's energy in eV above its own minimum, of Al_Si–B_Si(0) | of Al_Si–B_Si(-1). Brackets mark a point that the curve leaves out, as one charge's electrons are changing their state there or before it, and a dash one that wasn't obtained.", "points": ["-4.06 | -2.44 | 2.604 | 4.299", "-3.03 | -1.82 | 1.410 | 2.739", "-2.04 | -1.23 | 0.617 | 1.558", "-1.04 | -0.63 | 0.152 | 0.694", "0.00 | 0.00 | 0.000 | 0.165", "0.25 | 0.15 | 0.008 | 0.092", "0.50 | 0.30 | 0.032 | 0.041", "0.75 | 0.45 | 0.071 | 0.010", "1.00 | 0.60 | 0.125 | 0.000", "1.93 | 1.16 | 0.434 | 0.134", "2.97 | 1.79 | 0.960 | 0.580", "4.13 | 2.49 | (1.680) | 1.357", "5.52 | 3.32 | (2.735) | 2.495"]}, "host_crystal": {"primitive_cell_Å": ["3.0779 0.0000 0.0000", "-1.5390 2.6655 0.0000", "0.0000 0.0000 10.0772"], "supercell_matrix": [[0, 4, 0], [2, -1, -1], [-5, -2, 0]], "nearest_image_Å": 12.3, "means_over_directions_in_r²SCAN": {"optical_permittivity": 6.64, "static_permittivity": 10.0, "mean_longitudinal_optical_phonon_meV": 121}, "masses_of_one_band_and_valley_in_HSE06": {"electron": {"density_of_states": 0.35, "harmonic_mean": 0.34}, "hole": {"density_of_states": 1.6, "harmonic_mean": 0.68}}}, "run_times": ["HSE06 relaxation and search for lower electronic states in our DFT code, 3 runs (160 atoms): 22 to 31 s each on one H100.", "HSE06 in our DFT code: both charges' relaxations, the points of both curves, and the searches for lower electronic states (160 atoms): 188 s on one H100.", "HSE06 relaxation of the perfect supercell, and band edges in the primitive cell, in our DFT code (160 atoms): 12 s on one H200.", "HSE06 electron–phonon couplings with the band edges in our DFT code (160 atoms): 89 s on one H100.", "DD-r²SCAN in our DFT code: both charges' relaxations, the points of both curves, and the searches for lower electronic states (160 atoms): 212 s on one H100.", "DD-r²SCAN relaxation of the perfect supercell, and band edges in the primitive cell, in our DFT code (160 atoms): 15 s on one H100.", "HISS in our DFT code: both charges' relaxations, the points of both curves, and the searches for lower electronic states (160 atoms): 260 s on one H100.", "HISS relaxation of the perfect supercell, and band edges in the primitive cell, in our DFT code (160 atoms): 33 s on one H200.", "r²SCAN in our DFT code: both charges' relaxations, the points of both curves, and the searches for lower electronic states (160 atoms): 1,061 s on 32 vCPUs (AMD EPYC 9755).", "r²SCAN relaxation of the perfect supercell, and band edges in the primitive cell, in our DFT code (160 atoms): 17 s on 32 vCPUs (AMD EPYC)."]}